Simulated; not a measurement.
{"property": "adsorption energy", "adsorbate": "TaF5", "adsorbate_name": "tantalum pentafluoride", "adsorbate_formula": "F5Ta", "surface": "bare NiAl(110)", "series": ["Adsorption of compounds of Ta on bare NiAl(110), changing the ligands", "Adsorption of TaF5 on bare silicides and aluminides, changing the compound"], "definition": "The energy of the slab with one adsorbate, less those of the relaxed clean slab and the free adsorbate, so that a negative one means binding. It has no zero-point, thermal or spin–orbit term.", "method": "Plane-wave PAW DFT, with a dipole correction and Gaussian smearing of 0.2 eV, extrapolated to none. r²SCAN+rVV10 relaxed the slabs at a cutoff of 570 eV with a shifted 2×2 mesh, and their energies are single points with a Γ-centred 3×3 mesh. rev-vdW-DF2 and vdW-DF2 each relaxed the lowest structure and its references again, with no search of its own (so a looser form may be lower in it) and with the slab scaled to its own lattice, at 510 eV (570 for vdW-DF2). The free adsorbate is in a box, at Γ with 0.01 eV of smearing. The DFT code's cutoffs are the middle of a smooth edge, and its single points have its search for lower electronic states. The slab's runs have no spin.", "slab": "The slab was cut from the bulk crystal, with 4 atomic layers. The lowest 2 are held at the bulk's places. Its cell has 32 Ni and 32 Al, and one adsorbate on one side, which is 1.08 per nm².", "search": "The learned potential PET-MAD with D3 and another learned potential proposed poses from 208 starts and 48 further moves. DFT took a few steps in 10 trials, and went on to relax 3. The search was for the whole molecule, and didn't look for its reactions, whose products may lie much lower. Starts were put in contact, so a barrier may lie between the gas and a structure here.", "known_errors": "Against 16 measured energies of NH₃ and small organic molecules on Cu, Ag, Au and Pt, r²SCAN+rVV10 failed our check. It missed them by 0.22 eV on average (31% of their mean), always binding too strongly, and changes between like cases by 0.22 eV (42%). The other methods' errors in the energies were 11% in rev-vdW-DF2, 34% in vdW-DF2 and 55% in RPBE (4 cases). None of those adsorbates had F or Ta. Against the RPA on its own structures, on Cu, Ru, Mo and TiN, r²SCAN+rVV10 bound molecules more strongly by 0.42 eV on average (44%, in 38 cases), and atoms and radicals by 0.45 eV (12%, in 17). rev-vdW-DF2 did so by 21% and 13%. In 70 random cases, two searches that were at least as thorough as this one differed by over 0.05 eV in five (by up to 1.2 eV, or about 50%), and in a sixth only one of them found a minimum with the molecule whole. So a lower structure is missed in a few per cent or more. In 25 cases, 1.3 to 2 times the area moved the energy by 0.02 eV on average (1%), and 0.19 at most. On ten metallic faces two more held layers moved CO's and O's energies by 0.06 eV on average (2%), and by 0.13 at most.", "notes": ["The energies count from a single molecule, but its vapour can be largely dimers or larger clusters, from which it would bind less strongly."], "adsorption_energy_eV": {"r²SCAN+rVV10": -1.7, "rev-vdW-DF2": -1.39, "vdW-DF2": -1.12}, "agreement": "The 3 functionals agree on the sign. They span 0.58 eV, or 34% of r²SCAN+rVV10's value.", "log10_of_the_desorption_rate_per_s": {"about": "Only an estimate, which takes the binding energy for the barrier. Its prefactor of 1e16 per second is assumed, and could be off by two or three powers of ten. Each 0.1 eV of error in the energy is about another, and r²SCAN+rVV10 mostly binds too strongly, so the true rate is probably higher, and may lie outside the range. A reaction may come first.", "150 °C": {"r²SCAN+rVV10": -4, "range_over_the_functionals": [-4, 3]}, "300 °C": {"r²SCAN+rVV10": 1, "range_over_the_functionals": [1, 6]}}, "in_r²SCAN+rVV10": {"geometry": {"about": "A bond here is a distance within 0.4 Å of the sum of two covalent radii, or 0.3 Å with H.", "binding": "Its Ta is bonded to 1 Ni of the surface; 2 of its F are each bonded to 1 Al of the surface.", "bonds_to_the_surface": {"adsorbate Ta (which had bonds to 5 F) to surface Ni": {"ang": [2.48], "bond_index_ICOBI": [0.58]}, "adsorbate F (which had bonds to 1 Ta) to surface Al": {"ang": [1.8, 1.8], "bond_index_ICOBI": [0.36, 0.36]}}, "height_of_its_lowest_F_over_the_outermost_Al_and_Ni_ang": 2.04, "its_most_changed_bonds_free_and_adsorbed_ang": {"Ta–F": [[1.842, 2.15], [1.877, 2.151], [1.842, 1.861], [1.877, 1.861]]}, "largest_move_in_the_slab_but_for_H_ang": {"Al": 0.17}, "shortest_distance_to_its_periodic_images_ang": 6.1}, "parts_of_the_energy_eV": {"straining_the_slab": 0.19, "straining_the_adsorbate": 3.51, "between_its_periodic_images_without_the_slab": 0.0, "joining_the_two_in_those_shapes": -5.4}, "rVV10's_term_within_the_whole_eV": -0.39, "bader_charges_e": {"net_on_the_adsorbate's_atoms": -0.91, "at_its_closest_bonds_before_and_after": {"adsorbate Ta (which had bonds to 5 F)": [3.2, 2.79], "surface Ni": [-1.81, -2.11], "adsorbate F (which had bonds to 1 Ta)": [-0.63, -0.88], "surface Al": [1.51, 1.94]}}, "dipole_of_the_free_adsorbate_debye": 0.01, "work_function_clean_and_covered_eV": [4.87, 5.48], "d_band_centre_of_the_clean_site_from_the_fermi_level_eV": {"Ni": -1.65}, "vibrations": {"about": "Harmonic and unscaled. The slab is fixed but for atoms bonded to the adsorbate (unless 6.5 or more times as heavy as their partner), so some modes are partly the slab's. The zero-point change is with all of it fixed. The adsorbed list has only modes with over 12% of their kinetic energy on the adsorbate, so it may lack the Ni–Ta stretching against the surface, in which mostly the slab's lighter atom moves. Modes against the surface are rough, and those under 100 cm⁻¹ aren't listed.", "free_per_cm": [738, 713, 711, 660, 649, 280, 279, 237, 204, 203, 104, 102], "adsorbed_per_cm": [680, 671, 640, 550, 541, 353, 352, 280, 254, 247, 218, 208, 204, 188, 186, 133, 132, 104], "change_of_zero_point_energy_on_adsorption_eV": 0.02}, "other_relaxed_structures": [{"binding": "Its Ta is bonded to 1 Ni of the surface; 3 of its F are each bonded to 1 Al of the surface.", "closest_bonds": ["adsorbate Ta (which had bonds to 5 F) to surface Ni, 2.40 Å", "adsorbate F (which had bonds to 1 Ta) to surface Al, 1.83 Å"], "energy_from_the_same_zero_eV": -1.68}], "structure": {"about": "In Å, from the slab's nearest atom, with z along the outward normal.", "cell_ang": [[11.43, 0.0, 0.0], [-5.715, 8.082, 0.0], [0.0, 0.0, 27.0]], "adsorbate": ["Ta -1.22 2.05 2.15", "F -0.13 0.24 1.78", "F -0.13 3.87 1.78", "F -2.46 3.32 2.70", "F -2.45 0.77 2.71", "F 0.11 2.05 3.45"], "nearest_atoms_of_the_slab": ["Al 0.00 0.00 0.00", "Al 0.00 4.10 0.00", "Ni -1.44 2.05 -0.32", "Al -2.88 4.08 -0.19", "Al -2.88 0.02 -0.19", "Ni 1.46 2.05 -0.41", "Ni -1.46 6.09 -0.41", "Ni -1.45 -2.00 -0.40", "Ni 1.44 6.09 -0.40", "Ni 1.44 -1.99 -0.40", "Al 2.87 0.03 -0.17", "Al 2.87 4.07 -0.18", "Ni -4.31 2.05 -0.38"]}}, "as_the_other_functionals_relaxed_it": {"rev-vdW-DF2": {"lattice_longer_by_percent": 0.8, "bond_from_its_Ta_to_Ni_ang": 2.5}, "vdW-DF2": {"lattice_longer_by_percent": 2.8, "bond_from_its_Ta_to_Ni_ang": 2.56}}, "orbital_levels_from_the_vacuum_eV": {"about": "An empty level within 1.2 eV of the vacuum is left out.", "r²SCAN+rVV10": {"free_adsorbate": {"highest_filled": -10.66, "lowest_empty": -3.19}}}, "runs_below": "They are those on the slab with its adsorbate, and any that ran out of memory. The references' had like inputs, and are left out with their warnings. The first steps were stopped after six on purpose, which the DFT code can call a failure.", "run_times": ["relaxations with a learned potential, and not DFT (70 atoms): 32 s on one shared H100.", "search for poses with the learned potential PET-MAD-S 1.6.0 and D3 (70 atoms): 692 s on 16 vCPUs (Intel Xeon).", "r²SCAN+rVV10 first steps from several poses in the DFT code, 3 runs (70 atoms): 487 to 840 s each on 8 vCPUs (AMD EPYC, Intel Xeon).", "r²SCAN+rVV10 relaxation (70 atoms): 328 s on 8 vCPUs (Intel Xeon).", "r²SCAN+rVV10 forces at displaced structures, for vibrations, in the DFT code (70 atoms): 2,113 s on 8 vCPUs (AMD EPYC).", "r²SCAN+rVV10 single point, 2 runs (70 atoms): 278 to 1,490 s each on 8 vCPUs (AMD EPYC, Intel Xeon).", "rev-vdW-DF2 relaxation (70 atoms): 70 s on 8 vCPUs (AMD EPYC).", "rev-vdW-DF2 single point (70 atoms): 103 s on 8 vCPUs (AMD EPYC).", "vdW-DF2 relaxation (70 atoms): 113 s on 8 vCPUs (AMD EPYC).", "vdW-DF2 single point (70 atoms): 148 s on 8 vCPUs (Intel Xeon)."]}